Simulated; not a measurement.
{"formula": "Cu6As4S9", "space_group": "P1", "property": "point defect", "of": {"defect": "interstitial Cu"}, "method": {"name": "r²SCAN supercell at one k-point, searched from several starting structures in PBEsol, corrected for its size, and set against HSE06's band edges", "program": "VASP 6.6.1, with our DFT code for the band edges and the permittivity, and pydefect 0.10.1 for the correction"}, "notes": ["Charges from +3 to −3 were calculated, in a supercell of 76 atoms whose images lie 10.5 Å apart. There, at one mean-value k-point, away from Γ, VASP relaxed 13 defect structures with PBEsol, and then, with r²SCAN, the best at each charge that the defect held. A relaxation stops, often at its first step in the second functional, once it is predicted to gain under 4 meV more in the first or 8 meV in the second, and that gain is counted. One that runs out of steps may have up to 50 meV left. The size correction (after Kumagai and Oba) uses a static permittivity of 13.0 to 15.3 by axis, from our DFT code's perturbation theory with r²SCAN. That functional gives this crystal a direct gap of only 0.52 eV, so the permittivity is a rough one, from a coarse k-mesh that avoids the points of high symmetry.", "Where Cu has a partly filled d or f shell, its levels are less sure, since r²SCAN misplaces such a shell.", "Only its likeliest places were calculated, so a lower one may have been missed. Only the nearest neighbours are listed, so longer bonds may be left out.", "The remaining notes are on the crystal's structure and ground state.", "r²SCAN puts Cu's and Ag's filled d levels too high, so such a compound's gap is typically 0.6 to 1.1 eV too narrow, and can close."], "structure": {"cell": {"a": 9.078, "b": 9.07, "c": 9.829, "alpha": 90.11, "beta": 107.75, "gamma": 109.44}, "sites": [["Cu", "1a", 0, 0, 0], ["Cu", "1a", 0.0441, 0.3502, 0.8063], ["Cu", "1a", 0.1327, 0.0503, 0.3971], ["Cu", "1a", 0.3369, 0.4508, 0.5994], ["Cu", "1a", 0.378, 0.7764, 0.4043], ["Cu", "1a", 0.4468, 0.143, 0.1904], ["Cu", "1a", 0.4979, 0.4978, 0.9969], ["Cu", "1a", 0.5759, 0.1692, 0.6014], ["Cu", "1a", 0.647, 0.5259, 0.3848], ["Cu", "1a", 0.6911, 0.9051, 0.1918], ["Cu", "1a", 0.8043, 0.5962, 0.8066], ["Cu", "1a", 0.8518, 0.9369, 0.6099], ["As", "1a", 0.091, 0.6983, 0.6134], ["As", "1a", 0.1764, 0.3894, 0.2177], ["As", "1a", 0.2558, 0.7536, 0.999], ["As", "1a", 0.2811, 0.0657, 0.7817], ["As", "1a", 0.5095, 0.8319, 0.7843], ["As", "1a", 0.756, 0.2549, 1.0007], ["As", "1a", 0.8713, 0.2854, 0.3738], ["As", "1a", 0.9286, 0.6106, 0.2052], ["S", "1a", 0.054, 0.1022, 0.8004], ["S", "1a", 0.0816, 0.4387, 0.5982], ["S", "1a", 0.1313, 0.7963, 0.3941], ["S", "1a", 0.2015, 0.1509, 0.2019], ["S", "1a", 0.2493, 0.4914, 1.0094], ["S", "1a", 0.3359, 0.1976, 0.6002], ["S", "1a", 0.4014, 0.5328, 0.3963], ["S", "1a", 0.4363, 0.8856, 0.2058], ["S", "1a", 0.4889, 0.2433, 0.9887], ["S", "1a", 0.549, 0.5988, 0.7955], ["S", "1a", 0.5932, 0.9258, 0.5995], ["S", "1a", 0.6343, 0.2735, 0.4048], ["S", "1a", 0.6999, 0.6543, 0.1972], ["S", "1a", 0.7409, 0.9893, 0.9866], ["S", "1a", 0.7831, 0.3352, 0.7942], ["S", "1a", 0.8367, 0.6815, 0.5946], ["S", "1a", 0.8799, 0.0429, 0.4027], ["S", "1a", 0.9964, 0.7473, 0.0107]], "relaxed_in": "r²SCAN", "starting_structure": "a measured one from the Crystallography Open Database"}, "values": {"host_band_gap_eV": 1.11, "stable_charges": [1, -1], "transition_levels": [{"charges": "+1/-1", "above_valence_band_eV": 0.52, "below_conduction_band_eV": 0.59}], "formation_energy_with_fermi_level_at_valence_band_top_eV": {"+1": 1.04, "-1": 2.07}, "formation_energy_with_fermi_level_in_mid_gap_eV": 1.51, "growth_for_these_energies": {"favours_the_defect": "most", "chemical_potentials_from_elements_at_0_K_eV": {"Cu": -0.45}, "in_equilibrium_with": ["the phases into which the crystal would decompose, in its place", "elemental As", "solid As₄S₄ from the Materials Project", "solid Cu₉As₄S₁₂ (structure by analogy)"]}}, "ground_state": {"method": "r²SCAN", "program": "our DFT code", "energy_above_hull_meV_per_atom": 32, "magnetic_order": "none"}, "notes_on_the_results": {"notes": ["Aligned by the mean electrostatic potential, HSE06's valence-band top lies 0.54 eV below r²SCAN's, and its conduction-band bottom 0.07 eV above r²SCAN's, whose gap is 0.50 eV with the supercell's settings. Unless it is said below, a deep level stays put while those edges move, so its depth changes by that edge's shift.", "The level (+1/−1) takes more than one electron at once (negative U), and there the charge 0 lies 0.48 eV higher by a hydrogen-like estimate.", "At a charge of +1, it has 4 Cu at 2.49 Å and 6 S at 2.55 to 2.65 Å. At a charge of −1, it has 3 S at 2.43 to 2.49 Å, 3 As at 2.48 to 2.69 Å and 3 Cu at 2.59 to 2.80 Å.", "These energies put the crystal 32 meV per atom above its competing phases of other formulas, so it is taken as level with them, which narrows the chemical potentials' range or fixes them. From its element at 0 K, whatever else that would form, it costs 0.45 eV less."], "on_the_method": {"known_error": "This sort of defect wasn't checked systematically, but donors' levels deeper than 0.1 eV were 0.4 eV from measured ones on average, and anion vacancies' 0.6 eV; formation energies were 0.5 eV off for Schottky and Frenkel pairs, nearly all in halides, and a like calculation of neutral oxygen vacancies was 0.8 eV off."}}, "run_times": {"this_property": ["Our DFT code, r²SCAN single point (38 atoms, 18 k-points): 11 s on 16 vCPUs (AMD EPYC).", "Our DFT code, HSE06 single point with band energies (38 atoms, 12 k-points, bands at 3 k-points): 6.2 min on 32 vCPUs (AMD EPYC).", "Our DFT code, r²SCAN single point with band energies (38 atoms, 36 k-points, bands at 4 k-points): 49 s on 16 vCPUs (AMD EPYC).", "Our DFT code, r²SCAN DFPT permittivity and Born charges with their ground state (38 atoms, 12 k-points): 25 min on 16 vCPUs (AMD EPYC).", "Our DFT code, r²SCAN DFPT Γ-point phonons with their ground state (38 atoms, 12 k-points): 8.3 min on 16 vCPUs (AMD EPYC).", "pydefect, finite-size charge corrections, 13 runs: 2 to 3 s each on 4 vCPUs, summing to 28 s.", "Its runs, timed or not, include those on the perfect crystal, and any on an element, but not those behind its hull of competing phases."]}}